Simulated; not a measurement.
{"formula": "CuZn2WO6", "space_group": "P1", "property": "magnetic ground state among collinear orders", "method": {"name": "r²SCAN", "program": "dft", "known_error": "On insulators without a U in our tests, it told rightly whether a magnet has a net moment or is an antiferromagnet in 124 of 135, missed measured ordered moments by 0.4 μB on average, and gave an order to 9 of 22 that really have none. Its competing phases and elements may have used any of our builds. Put on one zero, their energies agreed within 0.13 meV per atom in nine of ten, but about one magnetic run in fifty ended in another state."}, "notes": ["The moments are spins alone, and a site's is that within a sphere whose radius is about 0.4 of its atom's shortest bond.", "A label such as O1 counts that element's sites, in the structure's order.", "The values with spin–orbit coupling rest on a further run, with no atom moved and the spins started along c. All the others leave it out."], "caution": "Some of these results are doubtful; see the notes after them.", "values": {"magnetic_order": "antiferromagnetic", "kind_of_order_is_decided_in_this_method": true, "net_moment_μB_per_formula_unit": 0.0, "site_moments_μB": {"Cu": [0.66, -0.66], "O1": [0.04, -0.04], "O2": [0.07, -0.07], "O5": [0.06, -0.06], "O6": [0.08, -0.08]}, "with_spin_orbit": {"sizes_of_spin_moments_μB": {"Cu": 0.66}}, "without_it_on_the_same_k_points": {"sizes_of_spin_moments_μB": {"Cu": 0.66}}, "list_of_orders": [{"order": "the ground state's order (spins opposed in all of the Cu–Cu pairs at 4.91 Å, none at 5.33 Å and none at 5.35 Å)", "energy_meV_per_magnetic_atom": -3.8}, {"order": "spins opposed in all of the Cu–Cu pairs at 4.91 Å, none at 5.33 Å and all at 5.35 Å", "energy_meV_per_magnetic_atom": -3.7}, {"order": "spins opposed in none of the Cu–Cu pairs at 4.91 Å, all at 5.33 Å and all at 5.35 Å", "energy_meV_per_magnetic_atom": -2.3}, {"order": "spins opposed in none of the Cu–Cu pairs at 4.91 Å, all at 5.33 Å and none at 5.35 Å", "energy_meV_per_magnetic_atom": -2.2}, {"order": "parallel spins", "energy_meV_per_magnetic_atom": 0}]}, "structure": {"cell": {"a": 4.906, "b": 5.33, "c": 5.353, "alpha": 64.22, "beta": 63.94, "gamma": 89.94}, "sites": [["Cu", "1a", 0, 0, 0], ["Zn", "1a", 0.1927, 0.6836, 0.5421], ["Zn", "1a", 0.7523, 0.1419, 0.5541], ["W", "1a", 0.488, 0.4961, 0.0067], ["O", "1a", 0.145, 0.2356, 0.1328], ["O", "1a", 0.2398, 0.7394, 0.1435], ["O", "1a", 0.4968, 0.3368, 0.3832], ["O", "1a", 0.5476, 0.7462, 0.5903], ["O", "1a", 0.799, 0.3053, 0.8245], ["O", "1a", 0.8809, 0.8141, 0.8162]], "relaxed_in": "r²SCAN", "starting_structure": "a calculated one from the Materials Project"}, "ground_state": {"method": "r²SCAN", "program": "dft", "energy_above_hull_meV_per_atom": 84}, "notes_on_the_results": {"notes": ["By their coarse meshes of k-points, the list's energies can be several meV off.", "Spins are opposed in all of the Cu–Cu pairs at 4.91 Å and in none at 5.33 Å. The spins form alternating (100) layers, 4.3 Å apart.", "This is the lowest state found from nine collinear starts. The list's distances and energies, per Cu, are from rougher runs with fewer k-points, on the structure relaxed from parallel spins. With the full k-points, and relaxed only where that promised a gain, this state lies 3.8 meV per Cu below parallel spins. Relaxing this order promised next to no gain, so its structure is the one to which the parallel start relaxed. The list leaves out further states, from +0.3 up.", "Without a U, the gap in r²SCAN of a compound with moments on an open d shell can be several times too narrow."]}}